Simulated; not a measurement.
{"formula": "ErCl3", "space_group": "C2/m", "property": "relaxed structure and ground state", "method": {"name": "PBEsol", "program": "VASP 6.6.1", "in_general": "The crystal is relaxed with density functional theory in VASP, a plane-wave PAW code, using PBEsol, a GGA functional, with spin. DFT starts from a learned potential's guess (PET-MAD or PET-OMat) where that lies near the starting structure, and from the starting structure too where the guess goes far. A few collinear magnetic orders are tried wherever a moment survives, and the relaxation keeps the starting symmetry unless such an order lowers it. All this is at 0 K, for perfectly ordered crystals, without zero-point energy, spin–orbit coupling, a Hubbard U or long-range dispersion forces. VASP gives the energies, forces and stresses, and our own optimiser moves the atoms and the cell, with the stress corrected for the finite cutoff.", "caveats": ["Holding 4f in the core can leave false steps in formation energy against La and Lu, which keep it in the valence. We haven't measured them in PBEsol. A frozen 4f shell overstates the lanthanides' contraction. In our r²SCAN tests against measured cells, insulators' volumes were typically 2% too large with Pr or Nd and 1 to 2% too small with Dy to Tm, against 0.5% too large with Y, La or Lu.", "Our PAW files hold the 4f electrons of Er in the core, as those of a trivalent ion, so its 4f moments and levels are left out unless a method treats that shell by name."]}, "notes": ["Er is calculated as trivalent, with its 4f electrons held in the core, so their moment and levels are left out.", "Holding 4f in the core can leave false steps in formation energy against La and Lu, which keep it in the valence. We haven't measured them in PBEsol. A frozen 4f shell overstates the lanthanides' contraction. In our r²SCAN tests against measured cells, insulators' volumes were typically 2% too large with Pr or Nd and 1 to 2% too small with Dy to Tm, against 0.5% too large with Y, La or Lu."], "structure": {"cell": {"a": 6.778, "b": 11.725, "c": 6.765, "beta": 108.81}, "sites": [["Er", "4g", 0, 0.1666, 0], ["Cl", "4i", 0.2021, 0, 0.2313], ["Cl", "8j", 0.2409, 0.1851, 0.7703]], "relaxed_in": "PBEsol", "starting_structure": "a measured one from the Crystallography Open Database", "before_relaxation": {"space_group": "C2/m", "cell": {"a": 6.804, "b": 11.746, "c": 6.319, "beta": 110.85}, "sites": [["Er", "4g", 0, 0.1662, 0], ["Cl", "4i", 0.2199, 0, 0.2475], ["Cl", "8j", 0.2411, 0.1776, 0.7537]]}}, "values": {"volume_Å3_per_atom": 31.81, "density_g_per_cm3": 3.57, "formation_energy_eV_per_atom": -2.344, "band_gap_eV": 5.04, "least_direct_gap_eV": 5.08, "magnetic_order_without_4f_moments": "none"}, "measured": ["Measured at an unlisted temperature: a = 6.804 Å, b = 11.746 Å, c = 6.319 Å and β = 110.85° (European Physical Journal B, 2000; COD 6000034). The relaxed volume is 7.8% larger. In the measured cell, the relaxed fractional coordinates put every atom within 0.14 Å of its measured place."], "notes_on_the_results": {"notes": ["Relaxed ErCl₃: space group C2/m, 8 atoms in the primitive cell, 31.81 Å³ per atom, 3.57 g/cm³", "Neighbours: Er has 6 Cl at 2.60 Å [ErCl₆ octahedron, angles 82 to 96°]. Cl1 has 2 Er at 2.60 Å (97° apart). Cl2 has 2 Er at 2.60 Å (98° apart). The shortest Er–Er distance is 3.91 Å.", "The strongest bonds, judged by their lengths, form layers, and the shortest contact between those is Cl–Cl at 4.00 Å.", "DFT ends in this structure both from the starting structure and from a learned potential's guess.", "Formation energy: −2.344 eV per atom, from hcp Er (space group P6_3/mmc) and Cl₂ molecules.", "Magnetism: no moments survive from a start with parallel spins. Er's 4f moment is left out, since its 4f electrons are held in the core.", "Band gap (PBEsol): 5.04 eV, indirect, from a point near k = (0, 0.4, 0) to the zone-boundary point k = (0, 1, 0). The least direct gap is 5.08 eV, at the zone-boundary point k = (0, 1, 0). Here k is in the reciprocal axes of the conventional cell."]}, "run_times": {"this_calculation": ["VASP, PBEsol single point, 2 runs (8 atoms, 3×3×3 k-mesh, spin-polarised, light settings): 20 to 31 s each on 16 vCPUs (AMD EPYC).", "The learned potential PET-OMat, finite-difference Hessian to precondition DFT's relaxation, 4 runs (8 atoms): 8 to 12 s each on 4 vCPUs (AMD EPYC), summing to 41 s.", "VASP, PBEsol relaxation, 4 runs (8 atoms): from 33 s (18 k-points, 3 steps) to 1.9 min (20 k-points, 7 steps) on 16 vCPUs, summing to 5.6 min.", "VASP, PBEsol single point with band energies (8 atoms, 36 k-points, bands at 85 k-points): 1.9 min on 16 vCPUs (Intel Xeon).", "Together these used 2.3 vCPU-hours."]}}